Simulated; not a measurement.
{"formula": "C22H28I2N4O2PtS2", "space_group": "P-1", "property": "relaxed structure and formation energy", "method": {"name": "r²SCAN+rVV10", "program": "dft", "known_error": "On molecular and organic crystals with hydrogen in our tests, none with a Hubbard U, it put 14 formation energies 0.1 eV per atom below their measured enthalpies, and made volumes 5% too small, on average. Its competing phases and elements may have used any of our builds. Put on one zero, their energies agreed within 0.13 meV per atom in nine of ten, but about one magnetic run in fifty ended in another state."}, "notes": ["The values with spin–orbit coupling rest on a further run, with no atom moved. All the others leave it out.", "The hull is built from a list of measured and predicted phases of these elements, in the same method. Most of those were relaxed by a learned potential and then loosely by DFT, which in a few left the potential's cell as it was.", "In our tests the cohesive energies of 22 transition metals missed by 0.4 eV per atom on average, and a compound carries its elements' errors in proportion.", "The formation energy leaves out zero-point energy, which matters with so much hydrogen, and in our tests those of compounds rich in N–H bonds lay 0.06 to 0.19 eV per atom below their measured enthalpies.", "The cohesive energy is relative to free atoms, and not to free molecules.", "An organic compound can lie far above the hull and still keep, since its bonds change only over high barriers.", "The groups are judged by their atoms' distances, and leave out bonds to metals.", "A label such as N1 counts that element's sites, in the structure's order.", "Our list of phases has no other structure of this formula, so none was compared.", "In a crystal of molecules, the gap in r²SCAN+rVV10 was typically 35 to 45% narrower than by G₀W₀ in our tests.", "With spin–orbit coupling a gap in r²SCAN+rVV10 is usually too narrow, so it needn't be nearer the real one than the gap without."], "structure": {"cell": {"a": 7.287, "b": 10.175, "c": 10.427, "alpha": 67.63, "beta": 74.28, "gamma": 70.28}, "sites": [["N", "2i", 0.0601, 0.1207, 0.2314], ["N", "2i", 0.2434, 0.9221, 0.3882], ["H", "2i", 0.0173, 0.4581, 0.35], ["H", "2i", -0.0064, 0.1494, 0.1471], ["H", "2i", 0.1666, 0.2817, 0.7536], ["H", "2i", 0.1911, 0.6686, 0.9226], ["H", "2i", 0.2395, 0.999, 0.4301], ["H", "2i", 0.2568, 0.6986, 0.4819], ["H", "2i", 0.2961, 0.4411, 0.4706], ["H", "2i", 0.349, 0.4205, 0.3025], ["H", "2i", 0.3628, 0.2183, 0.9393], ["H", "2i", 0.3729, 0.4126, 0.0223], ["H", "2i", 0.3659, 0.7898, 0.6353], ["H", "2i", 0.4299, 0.176, 0.4954], ["H", "2i", 0.4587, 0.74, 0.3502], ["H", "2i", 0.4895, 0.519, 0.6473], ["Pt", "1a", 0, 0, 0], ["C", "2i", 0.0455, 0.2269, 0.2883], ["C", "2i", 0.0674, 0.5117, 0.7323], ["C", "2i", 0.0707, 0.6222, 0.7796], ["C", "2i", 0.1532, 0.9732, 0.2783], ["C", "2i", 0.1703, 0.3671, 0.7903], ["C", "2i", 0.1814, 0.5859, 0.8848], ["C", "2i", 0.2801, 0.3312, 0.895], ["C", "2i", 0.286, 0.4409, 0.9414], ["C", "2i", 0.3573, 0.7702, 0.4396], ["C", "2i", 0.4149, 0.4066, 0.3906], ["C", "2i", 0.4697, 0.7526, 0.5504], ["O", "2i", 0.1244, 0.1971, 0.3897], ["S", "2i", 0.1548, 0.8586, 0.194], ["I", "2i", 0.348, 0.9496, 0.841]], "relaxed_in": "r²SCAN+rVV10", "before_relaxation": {"source": "a measured one from the Crystallography Open Database", "space_group": "P-1", "cell": {"a": 7.349, "b": 10.246, "c": 10.574, "alpha": 67.72, "beta": 74.74, "gamma": 70.47}, "sites": [["N", "2i", 0.0615, 0.1234, 0.2266], ["N", "2i", 0.2445, 0.9267, 0.3808], ["H", "2i", 0.0059, 0.4651, 0.3337], ["H", "2i", 0.008, 0.146, 0.162], ["H", "2i", 0.1663, 0.2941, 0.7622], ["H", "2i", 0.1868, 0.6593, 0.9183], ["H", "2i", 0.243, 0.987, 0.417], ["H", "2i", 0.2649, 0.7113, 0.4764], ["H", "2i", 0.3199, 0.4308, 0.4695], ["H", "2i", 0.3533, 0.4069, 0.3232], ["H", "2i", 0.3546, 0.2349, 0.9327], ["H", "2i", 0.3651, 0.4176, 0.01], ["H", "2i", 0.3776, 0.7931, 0.6177], ["H", "2i", 0.4382, 0.1793, 0.5001], ["H", "2i", 0.447, 0.7435, 0.3579], ["H", "2i", 0.4911, 0.5387, 0.6417], ["Pt", "1a", 0, 0, 0], ["C", "2i", 0.045, 0.2285, 0.2833], ["C", "2i", 0.0683, 0.5111, 0.737], ["C", "2i", 0.0718, 0.6206, 0.7831], ["C", "2i", 0.1546, 0.9765, 0.273], ["C", "2i", 0.1715, 0.3683, 0.7932], ["C", "2i", 0.1833, 0.5855, 0.8861], ["C", "2i", 0.2826, 0.333, 0.8947], ["C", "2i", 0.2885, 0.4418, 0.9406], ["C", "2i", 0.3555, 0.7749, 0.4347], ["C", "2i", 0.4182, 0.3991, 0.3967], ["C", "2i", 0.4692, 0.7587, 0.5426], ["O", "2i", 0.1238, 0.1992, 0.3831], ["S", "2i", 0.1548, 0.8617, 0.1914], ["I", "2i", 0.341, 0.9491, 0.8452]]}}, "values": {"formation_energy_eV_per_atom": -0.17, "energy_above_hull_meV_per_atom": 161, "cohesive_energy_eV_per_atom": 4.68, "band_gap_eV": 2.43, "gap_is_direct": true, "least_direct_gap_eV": 2.43, "density_g_per_cm3": 2.23, "volume_Å3_per_atom": 10.88, "magnetic_order": "none", "formation_energy_with_spin_orbit_eV_per_atom": -0.168, "band_gap_with_spin_orbit_eV": 2.18, "least_direct_gap_with_spin_orbit_eV": 2.18, "covalent_groups_of_non_metals_per_formula_unit": {"C11H14N2OS": 2}, "dimensions_of_bonding": 0, "is_polar": false, "nearest_neighbours_Å": {"N–H": 1.02, "H–C": 1.08, "C–O": 1.23, "N–C": 1.32, "C–C": 1.38, "C–S": 1.7, "Pt–S": 2.32, "Pt–I": 2.63}, "neighbours": {"N1 and N2": "1 H at 1.02 Å and 2 C at 1.32 to 1.45 Å (C–N–C 123 to 127°)", "H1, H3, H4, H6, H7, H8, H9, H10, H11, H12, H13 and H14": "1 C at 1.08 to 1.10 Å", "H2": "1 N at 1.02 Å, facing 1 I at 2.94 Å (N–H···I 123°)", "H5": "1 N at 1.02 Å, facing 1 O at 1.83 Å (N–H···O 134°)", "Pt": "2 S at 2.32 Å (180° apart) and 2 I at 2.63 Å [PtS₂I₂ square]", "C1": "1 O at 1.23 Å, 1 N at 1.38 Å and 1 C at 1.48 Å", "C2, C5, C6, C7 and C8": "1 H at 1.08 to 1.09 Å and 2 C at 1.38 to 1.40 Å (C–C–C 120°)", "C3": "3 C (2 at 1.40 and 1 at 1.48 Å)", "C4": "2 N at 1.32 and 1.37 Å (119° apart) and 1 S at 1.70 Å", "C9": "2 H at 1.10 Å (107° apart), 1 N at 1.45 Å and 1 C at 1.51 Å (N–C–C 110°)", "C10": "3 H at 1.09 Å and 1 C at 1.52 Å", "C11": "2 H at 1.09 Å (107° apart) and 2 C at 1.51 and 1.52 Å (C–C–C 111°)", "O": "1 C at 1.23 Å", "S": "1 C at 1.70 Å and 1 Pt at 2.32 Å (C–S–Pt 108°)", "I": "1 Pt at 2.63 Å"}, "lowest_mixture_of_other_formulas": [{"formula": "C", "share_of_atoms": 0.328}, {"formula": "NH4I", "space_group": "P4/nmm", "share_of_atoms": 0.197, "formation_energy_eV_per_atom": -0.499, "structure_is_from": "the Materials Project"}, {"formula": "(NH4)2S", "space_group": "Fm-3m", "share_of_atoms": 0.18, "formation_energy_eV_per_atom": -0.377, "structure_is_from": "OQMD"}, {"formula": "CH4", "space_group": "I-43m", "share_of_atoms": 0.164, "formation_energy_eV_per_atom": -0.258, "structure_is_from": "the Materials Project"}, {"formula": "H2O", "space_group": "R-3", "share_of_atoms": 0.098, "formation_energy_eV_per_atom": -1.067, "structure_is_from": "the Materials Project"}, {"formula": "PtS", "space_group": "P4_2/mmc", "share_of_atoms": 0.033, "formation_energy_eV_per_atom": -0.518, "structure_is_from": "the Materials Project"}], "energy_above_that_mixture_meV_per_atom": 161}, "measured": ["Measured at 100 K: a = 7.349 Å, b = 10.246 Å, c = 10.574 Å, α = 67.72°, β = 74.74° and γ = 70.47° (Westra et al., Acta Crystallographica C, 2004; COD 2014193). The relaxed volume is 3.2% smaller. In the measured cell, the relaxed fractional coordinates put every atom but H within 0.09 Å of its measured place, and every H within 0.22 Å. A measured place of H is often rough, above all where it was found with X-rays, which hardly see H and put it too near the atom that it is bonded to."], "notes_on_the_results": {"notes": ["DFT reaches this structure both by itself and after a learned potential has taken the relaxation's first steps. No distortion of lower symmetry was looked for, except any that an order of spins or orbitals brings, so the crystal may be unstable against one.", "The strongest bonds, judged by their lengths, form separate PtC₂₂O₂N₄H₂₈S₂I₂ groups, and the shortest contact between those is H–H at 2.26 Å. Between atoms other than H it is N–O at 3.27 Å.", "The formation energy is relative to N₂ molecules, H₂ molecules, fcc Pt, graphite, O₂ molecules, orthorhombic S₈ and solid I₂.", "No moments survive from a start with parallel spins.", "The band gap is direct, at the zone-boundary point k = (0.5, 0, 0). The valence bands are as high at the zone-boundary point k = (0.5, 0, 0.5), to within 0.01 eV. Here k is in the reciprocal axes of the conventional cell."]}, "run_times": {"relaxation_and_ground_state": ["The learned potential PET-MAD, first guess at the structure, which DFT may not use (61 atoms): 25 s on 4 vCPUs (Intel Xeon).", "r²SCAN+rVV10 single point, 3 runs (61 atoms): from 9 s (12 k-points) to 16 s (18 k-points, spin-polarised) on 16 vCPUs, summing to 38 s.", "r²SCAN+rVV10 relaxation, 4 runs (61 atoms): from 25 s (72 k-points, 2 steps) to 71 s (18 k-points, 15 steps) on 16 vCPUs, summing to 2.6 min.", "r²SCAN+rVV10 single point with band energies, 3 runs (61 atoms, 18 k-points): from 26 s (bands at 78 k-points) to 46 s (bands at 45 k-points) on 16 vCPUs, summing to 1.9 min.", "r²SCAN+rVV10+SOC single point with band energies, 2 runs (61 atoms, 12 k-points): 26 s (with a search for the band edges over many further k-points) and 53 s (bands at 14 k-points) on 16 vCPUs.", "Together these used 1.7 vCPU-hours."]}}